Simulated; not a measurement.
{"property": "formation energy and charge levels of a defect in a 2D semiconductor or insulator", "host": "monolayer MoSe₂ (2H)", "formula": "MoSe2", "defect": "an adatom of Fe", "symbol": "Fe_ad", "series": ["Adatoms on monolayer MoSe₂, with what is put in changing", "Monolayers with Fe as an adatom, with the host changing"], "method": "Plane-wave PAW DFT in our DFT code, on a free-standing monolayer that repeats only in its plane, with no symmetry and no vibrations. r²SCAN+rVV10 made 136 rough relaxations in a cell of 48 sites at one k-point, from different sites, remade bonds, random moves and net spins, and from the lowest neutral shapes among 120 relaxations in the learned potential PET-MAD and in another. r²SCAN+rVV10 relaxed the lowest few at each charge in the main cell of 108 sites at Γ, and HSE06, which has no dispersion here, relaxed the lowest few of those, and each charge's shape at the next. r²SCAN+rVV10 also tried HSE06's lowest. rev-vdW-DF2 relaxed only r²SCAN+rVV10's lowest, or failing that HSE06's. Each of these three functionals has its own lattice, which is held. Forces were brought under 0.025 eV/Å. The charges from −2 to +2 were tried. The screened hybrid is a single point on HSE06's structure. It is r²SCAN with a share of exact exchange that follows the sheet's calculated screening, from 6% at short range to 100% at long range. Spin–orbit coupling is only in the values that name it, which are single points with any moment along the normal. Each listed charge's lowest state in the main cell was tested by our DFT code's search for lower electronic states. A charged cell is corrected to a lone defect by our own form of the dielectric-slab correction (after Komsa and others, Phys. Rev. X 4, 031044), with r²SCAN+rVV10's static polarisabilities and the far atoms' potentials.", "lab_check_and_known_error": "This kind missed its lab check for levels, sites and ionisation energies, and passed it for the type of doping. The levels were measured by tunnelling in Mo and W dichalcogenides on substrates, while these sheets are free, and are themselves uncertain by 0.1 to 0.35 eV. With spin–orbit shifts added, HSE06's one-electron levels missed 21 measured depths by 0.30 eV on average (14% of the gap, against a mark of 10%), mostly by being shallower, and ordered 87% of clearly different pairs rightly. Its charge transition levels missed 12 by 0.29 eV (15%), the screened hybrid's by 0.27 (14%), and both ordered only 55% rightly. HSE06 had the measured type of doping in 24 of 26 cases, and the site, shape or spin in 10 of 14, some of them measured on thicker crystals, and two hosts' ionisation energies missed by 3% on average. Before doubtful measurements were set aside those were 25 of 29, 10 of 15 and, for three hosts, 6%. No formation energy was checked against a measurement. In r²SCAN+rVV10, and mostly in Mo and W dichalcogenides, a cell about twice as large moved formation energies and levels by 0.02 eV on average (under 1% of the mean energy or gap), though a shallow carrier's can move by 0.2. In that functional VASP repeated 49 formation energies to 0.02 eV on average (0.7% of their mean size), and 99 levels to under 0.01 eV (0.3% of the gap). In 59 cases from across this kind, a search with three times the starts found an HSE06 state that was over 0.1 eV lower (4% of a typical gap) at 10 of 195 charges, by up to 0.85 eV, though at none in a Mo or W dichalcogenide.", "definitions": "A defect counts as named while its guests stay near their sites and no other atom leaves its own by most of a bond. Other defects of the same atoms, such as swaps, weren't searched in full. Charge transition levels are thermodynamic, between the lowest shapes and spins found at each charge, and include the weakly screened energy of charging a sheet in vacuum. Of the band gaps, only the screened hybrid's and G₀W₀'s have that energy too, so a level just beyond another method's edge (a negative depth) can be inside a free sheet's gap. The screened hybrid's depths can be a few tenths of an eV too large, as its gap is mostly wider than G₀W₀'s and lacks spin–orbit coupling. A substrate or a dielectric would narrow the gap, and make donors and acceptors shallower. A carrier spreads over the cell if its mean weight on the outer half of the atoms is over 60% of that on all. A charge that is only such a carrier isn't counted, and a method that doesn't hold a charge has no value for its levels. A defect that is positive at mid-gap acts as a donor, and one that is negative as an acceptor, while a neutral one may still be a deep trap. There two charges are given where a level lies within 0.1 eV, and a neutral defect's spread carrier counts as given up. The screening length is 2π times the in-plane polarisability. One-electron levels are Kohn–Sham eigenvalues above that method's valence band, aligned by the far atoms with no charge correction. They're among the ten bands on either side of the last filled one, less those that spread over the cell. Without spin or spin–orbit coupling each holds two electrons. HSE06's solid reservoirs have r²SCAN+rVV10's cells, which are scaled to its own minimum unless they hold layers, chains or molecules. In a limit that is rich in one of the host's elements, the monolayer sets the other's, and no further compound is considered. A method in which the monolayer is unstable against its elements has no such limits. Heights count from the bent sheet, and nearest atoms are in Å from the defect's middle, with z along the normal. Moments are Hirshfeld's. A small v is a vacancy.", "notes": ["The functionals differ over magnetic metals, and HSE06 suits them least, so formation energies from metallic Fe are less sure, though the levels don't rest on that. In HSE06, r²SCAN+rVV10 and rev-vdW-DF2 that metal has 2.9, 2.6 and 2.1 μB, and a cohesion of 3.3, 4.9 and 5.0 eV an atom.", "Fe_ad(0) is counted, in r²SCAN+rVV10 and the runs that start from it, with a net spin of 2 μB and another shape. There: One Fe lies 0.99 Å beyond the sheet's outer plane of atoms, in line with a site of Mo along the normal, with 3 Se at 2.26 Å and 1 Mo at 2.59 Å.", "In r²SCAN+rVV10 the level to the charge +2 lies well inside the valence band, and isn't listed.", "In HSE06 the level to the charge -2 lies well inside the conduction band, and isn't listed."], "host_values": {"lattice_constants_Å": {"HSE06": [3.281], "r²SCAN+rVV10": [3.304], "rev-vdW-DF2": [3.304]}, "bonds_in_HSE06_Å": {"Mo–Se": [2.51]}, "band_gap_eV": {"HSE06": 1.98, "screened hybrid": 2.44, "r²SCAN+rVV10": 1.57, "rev-vdW-DF2": 1.49, "r²SCAN+rVV10 with spin–orbit coupling": 1.46, "G₀W₀ from r²SCAN, on HSE06's structure": 2.18}, "valence_band_from_the_vacuum_eV": {"HSE06": -5.72, "screened hybrid": -5.99, "r²SCAN+rVV10": -5.58, "rev-vdW-DF2": -5.53, "r²SCAN+rVV10 with spin–orbit coupling": -5.48}, "static_screening_length_in_r²SCAN+rVV10_Å": 49.5, "carriers_trapped_by_the_perfect_sheet": {"about": "In the same cells and methods, the sheet with no defect was searched for a pair of holes or of electrons that traps itself, from joined atoms and broken bonds, and in HSE06 for a single carrier, from a few distortions. A positive depth means that they are lower trapped than in the band, and a negative one that the state is metastable. No barrier to trapping was calculated, and none of this was checked against a measurement.", "states": [{"carriers": "an electron", "structure_in_HSE06": "No bond is made or broken. The largest moment is 0.53 μB, on Mo.", "transition": "(0/-1)", "below_the_conduction_band_eV": {"HSE06": -0.29, "screened hybrid": -0.07}}]}, "formation_energy_eV_per_formula_unit": {"HSE06": -2.31, "r²SCAN+rVV10": -2.05, "rev-vdW-DF2": -1.85}}, "formation_energy_when_neutral_eV": {"caution": "Some of these results are doubtful; see the notes after them.", "from bcc Fe": {"HSE06": 2.72, "r²SCAN+rVV10": 3.21, "rev-vdW-DF2": 3.17}, "notes_on_the_results": {"caution": ["At the charge 0, r²SCAN+rVV10 has another shape or spin than HSE06, and rev-vdW-DF2 starts from that."]}}, "energy_released_as_the_free_neutral_atom_joins_the_sheet_eV": {"HSE06": 0.61, "r²SCAN+rVV10": 1.68, "rev-vdW-DF2": 1.86}, "charge_with_the_Fermi_level_at_mid_gap": {"HSE06": "+1", "screened hybrid": "+1", "r²SCAN+rVV10": "+1 or 0", "rev-vdW-DF2": "0"}, "charges_stable_within_the_gap": {"HSE06": [1, 0], "screened hybrid": [1, 0, -1]}, "charge_transition_levels": [{"transition": "(+1/0)", "caution": "Some of these results are doubtful; see the notes after them.", "from_the_vacuum_eV": {"HSE06": -4.5, "screened hybrid": -4.64, "r²SCAN+rVV10": -4.84, "rev-vdW-DF2": -5.14, "r²SCAN+rVV10 with spin–orbit coupling": -4.84}, "above_the_valence_band_eV": {"HSE06": 1.22, "screened hybrid": 1.35, "r²SCAN+rVV10": 0.74, "rev-vdW-DF2": 0.39, "r²SCAN+rVV10 with spin–orbit coupling": 0.64}, "below_the_conduction_band_eV": {"HSE06": 0.75, "screened hybrid": 1.09, "r²SCAN+rVV10": 0.83, "rev-vdW-DF2": 1.1, "r²SCAN+rVV10 with spin–orbit coupling": 0.82}, "notes_on_the_results": {"caution": ["At the charge 0, r²SCAN+rVV10 has another shape or spin than HSE06, and rev-vdW-DF2 starts from that."]}}, {"transition": "(0/-1)", "caution": "Some of these results are doubtful; see the notes after them.", "from_the_vacuum_eV": {"HSE06": -3.57, "screened hybrid": -3.8, "r²SCAN+rVV10": -3.73, "rev-vdW-DF2": -3.62, "r²SCAN+rVV10 with spin–orbit coupling": -3.74}, "above_the_valence_band_eV": {"HSE06": 2.15, "screened hybrid": 2.19, "r²SCAN+rVV10": 1.85, "rev-vdW-DF2": 1.91, "r²SCAN+rVV10 with spin–orbit coupling": 1.74}, "below_the_conduction_band_eV": {"HSE06": -0.17, "screened hybrid": 0.25, "r²SCAN+rVV10": -0.28, "rev-vdW-DF2": -0.42, "r²SCAN+rVV10 with spin–orbit coupling": -0.28}, "notes_on_the_results": {"caution": ["In HSE06 the perfect sheet's own level for trapped electrons is deeper than this one or within 0.2 eV of it, so in this step the defect holds them little better, if at all. At the charge 0, r²SCAN+rVV10 has another shape or spin than HSE06, and rev-vdW-DF2 starts from that. At the charge -1 the same atoms were 0.5 eV lower as another defect, in HSE06, which isn't counted."]}}], "agreement_of_the_methods": "HSE06, r²SCAN+rVV10 and rev-vdW-DF2 agree on the sign of the formation energy from the elements, and span 0.49 eV, or 15% of the largest. HSE06, screened hybrid, r²SCAN+rVV10 and rev-vdW-DF2 disagree on its charge at mid-gap, though a level lies close to there. From the vacuum, the 4 functionals' (+1/0) levels span 0.64 eV, or 32% of HSE06's gap. From the vacuum, the 4 functionals' (0/-1) levels span 0.23 eV, or 12% of HSE06's gap.", "states": [{"charge": 1, "method": "HSE06", "net_spin_μB": 3, "structure": "One Fe lies 1.45 Å beyond the sheet's outer plane of atoms, in line with a site of Mo along the normal, with 3 Se at 2.43 Å and 1 Mo at 3.10 Å.", "largest_moments_μB": ["Fe 2.87"], "Bader_charges_e": ["Fe +0.69"], "one_electron_levels_in_the_gap_eV": {"HSE06": ["1.72: up, empty, 44% on Mo, 28% on Fe, 28% on Se", "0.01 (×2): down, filled, 53% on Mo, 28% on Fe, 19% on Se", "1.85: down, empty, 64% on Mo, 27% on Se, 9% on Fe"], "r²SCAN+rVV10 with spin–orbit coupling": ["0.26 (×2): filled", "1.17: empty", "1.28: empty", "1.46: empty"]}, "charge_correction_eV": 0.83, "nearest_atoms": ["Fe 0.00 0.00 3.12", "Se 0.00 1.94 1.67", "Se 1.68 -0.98 1.67", "Se -1.69 -0.98 1.67", "Mo 0.00 0.00 0.03"], "next_states_found": [{"higher_by_eV": {"HSE06": 0.3}, "net_spin_μB": 5, "structure": "One Fe lies 1.70 Å beyond the sheet's outer plane of atoms, in line with a site of Mo along the normal, with 3 Se at 2.58 (×2) and 2.59 Å and 1 Mo at 3.31 Å."}]}, {"charge": 0, "method": "HSE06", "net_spin_μB": 4, "structure": "One Fe lies 1.54 Å beyond the sheet's outer plane of atoms, in line with a site of Mo along the normal, with 3 Se at 2.46 Å and 1 Mo at 3.18 Å.", "largest_moments_μB": ["Fe 3.19", "Mo 0.35"], "Bader_charges_e": ["Fe +0.50"], "one_electron_levels_in_the_gap_eV": {"HSE06": ["1.41: up, filled, 47% on Mo, 27% on Se, 26% on Fe", "0.48 (×2): down, filled, 76% on Fe, 13% on Mo, 11% on Se"], "r²SCAN+rVV10 with spin–orbit coupling": ["0.36: filled", "0.65: filled", "0.70: filled"]}, "nearest_atoms": ["Fe 0.00 0.00 3.21", "Se 1.67 -0.97 1.69", "Se 0.00 1.93 1.69", "Se -1.67 -0.97 1.69", "Mo 0.00 0.00 0.03"], "next_states_found": [{"higher_by_eV": {"HSE06": 0.12}, "net_spin_μB": 2, "structure": "One Fe lies 1.39 Å beyond the sheet's outer plane of atoms, in line with a site of Mo along the normal, with 3 Se at 2.41 Å and 1 Mo at 3.03 Å. Its moments are opposed (a broken-symmetry state), so this isn't a true gap between multiplets."}, {"higher_by_eV": {"HSE06": 0.63}, "net_spin_μB": 4, "structure": "One Se lies 1.39 Å outwards and 0.97 Å sideways from a site of Se, with 1 Fe at 2.20 Å and 1 Mo at 2.97 Å. From it, that site's other neighbours are 2 Mo at 4.06 Å. One Fe lies 0.29 Å outwards and 0.92 Å sideways from a site of Se, with 3 Se at 2.20 and 2.57 (×2) Å and 3 Mo at 2.59 (×2) and 3.25 Å."}]}, {"charge": -1, "method": "HSE06", "net_spin_μB": 5, "structure": "One Se lies 1.47 Å outwards and 0.92 Å sideways from a site of Se, with 1 Fe at 2.22 Å and 1 Mo at 3.06 Å. From it, that site's other neighbours are 2 Mo at 4.13 Å. One Fe lies 0.25 Å outwards and 0.92 Å sideways from a site of Se, with 3 Se at 2.22 and 2.57 (×2) Å and 3 Mo at 2.61 (×2) and 3.23 Å.", "largest_moments_μB": ["Fe 3.42", "Mo 0.55", "Mo 0.55", "Se 0.23", "Mo -0.16", "Mo 0.14", "Mo 0.08"], "Bader_charges_e": ["Se -0.68", "Fe +0.65"], "one_electron_levels_in_the_gap_eV": {"HSE06": ["0.12: up, filled, 58% on Se, 38% on Mo", "0.46: up, filled, 52% on Mo, 41% on Se, 8% on Fe", "0.84: up, filled, 58% on Mo, 36% on Se, 6% on Fe", "0.11: down, filled, 48% on Se, 47% on Mo, 5% on Fe", "0.22: down, filled, 59% on Mo, 31% on Se, 10% on Fe"], "r²SCAN+rVV10 with spin–orbit coupling": ["0.08: filled", "0.13: filled", "0.19: filled", "0.57: filled", "0.96: filled", "1.42: empty"]}, "charge_correction_eV": 0.77, "nearest_atoms": ["Se 0.00 -0.92 3.18", "Fe 0.00 0.92 1.92", "Mo 0.00 -1.84 0.25", "Se -1.65 2.87 1.69", "Se 1.65 2.87 1.69", "Mo 1.70 1.00 -0.06", "Mo -1.70 1.00 -0.06", "Se -1.71 -2.90 1.74", "Se 1.71 -2.90 1.74", "Se 0.00 -0.03 -1.53", "Se 3.26 0.02 1.66", "Se -3.26 0.02 1.66", "Mo 0.00 3.80 0.00"], "next_states_found": [{"higher_by_eV": {"HSE06": 0.1}, "net_spin_μB": 1, "structure": "One Fe lies 1.36 Å beyond the sheet's outer plane of atoms, in line with a site of Mo along the normal, with 3 Se at 2.40 Å and 1 Mo at 2.98 Å. Its moments are opposed (a broken-symmetry state), so this isn't a true gap between multiplets."}, {"higher_by_eV": {"HSE06": 0.12}, "net_spin_μB": 3, "structure": "One Fe lies 1.56 Å beyond the sheet's outer plane of atoms, in line with a site of Mo along the normal, with 3 Se at 2.48 Å and 1 Mo at 3.20 Å. Its moments are opposed (a broken-symmetry state), so this isn't a true gap between multiplets."}]}], "lowest_neutral_shapes_of_the_search": [{"method": "r²SCAN+rVV10, roughly, in the small cell", "above_the_lowest_eV": 0.0, "net_spin_μB": 2, "structure": "One Fe lies 0.99 Å beyond the sheet's outer plane of atoms, in line with a site of Mo along the normal, with 3 Se at 2.26 Å and 1 Mo at 2.59 Å."}, {"method": "r²SCAN+rVV10, roughly, in the small cell", "above_the_lowest_eV": 0.13, "net_spin_μB": 4, "structure": "One Fe lies 1.47 Å beyond the sheet's outer plane of atoms, in line with a site of Mo along the normal, with 3 Se at 2.42 Å and 1 Mo at 3.11 Å."}, {"method": "r²SCAN+rVV10, roughly, in the small cell", "above_the_lowest_eV": 0.2, "net_spin_μB": 4, "structure": "One Fe lies 1.28 Å beyond the sheet's outer plane of atoms, in line with a site of Mo along the normal, with 3 Se at 2.37 (×2) and 2.39 Å and 1 Mo at 2.84 Å."}, {"method": "r²SCAN+rVV10, roughly, in the small cell", "above_the_lowest_eV": 0.29, "net_spin_μB": 2, "structure": "One Fe lies 0.76 Å beyond the sheet's outer plane of atoms, in a hollow, with 3 Se at 2.21 Å and 3 Mo at 3.03 and 3.05 (×2) Å."}], "run_times": ["r²SCAN+rVV10 single point in our DFT code (48 atoms): 16 s on 4 vCPUs (AMD EPYC).", "r²SCAN+rVV10 rough relaxations of the search, up to eight in turn, in our DFT code, 22 runs (49 atoms): 209 to 11,879 s each on 4 vCPUs (AMD EPYC, Intel Xeon).", "relaxations with a learned potential, and not DFT (49 atoms): 5 s on one shared H100.", "relaxations with the learned potential PET-MAD, and not DFT (49 atoms): 107 s on 16 vCPUs (AMD EPYC).", "r²SCAN+rVV10 single point in our DFT code, 5 runs (108 to 109 atoms): 47 to 297 s each on 16 vCPUs (AMD EPYC, Intel Xeon).", "r²SCAN+rVV10 relaxation in our DFT code, 22 runs (109 atoms): 221 to 1,535 s each on 16 vCPUs (AMD EPYC, Intel Xeon, Intel Xeon 6975P-C).", "HSE06 single point in our DFT code (108 atoms): 18 s on one H200.", "HSE06 relaxation in our DFT code, 17 runs (109 atoms): 20 to 73 s each on one H100.", "HSE06 search for a lower electronic state in our DFT code, 5 runs (109 atoms): 62 to 200 s each on one H100.", "r²SCAN+rVV10 search for a lower electronic state in our DFT code, 5 runs (109 atoms): 294 to 867 s each on 16 vCPUs (AMD EPYC, Intel Xeon).", "screened hybrid single point in our DFT code (108 atoms): 43 s on one H200.", "screened hybrid single point with a search for a lower electronic state in our DFT code, 4 runs (109 atoms): 157 to 267 s each on one H100.", "rev-vdW-DF2 single point in our DFT code (108 atoms): 30 s on 16 vCPUs (AMD EPYC).", "rev-vdW-DF2 relaxation with a search for a lower electronic state in our DFT code, 4 runs (109 atoms): 217 to 1,021 s each on 16 vCPUs (AMD EPYC, Intel Xeon).", "r²SCAN+rVV10 spin–orbit single point in our DFT code (108 atoms): 20 s on one H200.", "r²SCAN+rVV10 spin–orbit single point with a search for a lower electronic state in our DFT code, 3 runs (109 atoms): 47 to 65 s each on one H100."]}